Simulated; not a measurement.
{"formula": "ZnIrAsO6", "space_group": "P-31c", "property": "plasma frequency and Fermi velocity", "method": {"name": "r²SCAN", "program": "The DFT code and BoltzTraP2 26.3.1", "known_error": "In our tests on 28 metals, its plasma frequencies missed the measured ones by 13% in the median and were mostly too high, most of all in the magnets Fe and FeSn, at 1.7 and 2.6 times the measured."}, "notes": ["BoltzTraP2 interpolated the bands from 884 irreducible k-points. The sums over the Fermi surface are at 300 K, without spin–orbit coupling. The plasma frequency is Drude's, unscreened. All electrons are taken to have one mean free path λ, which isn't calculated. Correlations that make electrons heavier are left out.", "These are the figures of the magnetic order that is given, and can change much with that order.", "The remaining notes are on the crystal's structure and ground state.", "Without a U, r²SCAN can turn an insulating oxide or halide with moments into a metal.", "The magnetic orders were compared without spin–orbit coupling, which is strong on Ir, and can change which is lowest.", "r²SCAN can give a metal moments that are too large, or that the real one lacks, and can choose the wrong order."], "caution": "Some of these results are doubtful; see the notes after them.", "values": {"plasma_frequency_eV": 0.51, "rms_fermi_velocity_1e5_m_per_s": 1.42, "resistivity_times_mean_free_path_1e-16_ohm_m2": 285, "lowest_plasma_frequency_eV": 0.09, "highest_plasma_frequency_eV": 0.63, "resistivity_times_mean_free_path_along_best_axis_1e-16_ohm_m2": 193, "resistivity_times_mean_free_path_along_worst_axis_1e-16_ohm_m2": null}, "structure": {"cell": {"a": 4.982, "c": 8.78}, "sites": [["Zn", "2b", 0, 0, 0], ["Ir", "2c", "1/3", "2/3", 0.25], ["As", "2d", "2/3", "1/3", 0.25], ["O", "12i", 0.0166, 0.3628, 0.6351]], "relaxed_in": "r²SCAN", "starting_structure": "a calculated one from the Alexandria database"}, "ground_state": {"method": "r²SCAN", "program": "dft", "energy_above_hull_meV_per_atom": 70, "magnetic_order": "antiferromagnetic"}, "notes_on_the_results": {"notes": ["The plasma frequency is 0.63 eV in the ab plane and 0.09 along c, with a root mean square of 0.51. On their own k-mesh, these sums have 0.052 states per eV and atom at the Fermi level.", "The resistivity times λ is 193 × 10⁻¹⁶ Ω m² in the ab plane and 6700 along c, with a harmonic mean of 285. A product of over 999 isn't given as a value, since it is only rough, and the k-mesh's noise can make it far too low.", "A plasma frequency under 0.2 eV may be mostly the k-mesh's noise.", "In this method it has few carriers, whose number rests on a slight overlap of the bands, so these figures are only rough.", "The remaining notes are on the crystal's structure and ground state.", "The Ir ions lie on a symmetry axis and, by a rough count from the net moment, may have their d level partly filled, and no run started from a Jahn–Teller distortion that alternates from ion to ion. So r²SCAN could have missed a gap that needs such a distortion, or an order of the orbitals or charges.", "Spin–orbit coupling takes the ground state's density of states at the Fermi level from 0.09 to 0.12 per eV per atom.", "By the formula's charges, its Ir has four 5d electrons, and in an octahedron spin–orbit coupling usually leaves such an ion with no moment (J = 0). So the real crystal may well have no moments on Ir, and no order of them. In our tests K₂OsBr₆ and Ba₂YIrO₆ kept their moments even with the coupling, though both are really non-magnetic (Warzanowski et al., doi:10.1103/PhysRevB.108.125120, 2023; and Hammerath et al., arXiv:1707.06027, 2017)."]}, "run_times": {"this_property": ["r²SCAN single point with band energies, 8 runs (18 atoms, 384 k-points, spin-polarised): from 27 s (bands at 72 k-points) to 86 s (bands at 320 k-points) on 16 vCPUs (AMD EPYC), summing to 8.5 min.", "BoltzTraP2, band interpolation and Boltzmann transport, 4 runs (18 atoms, 8 bands): from 4 s (72 irreducible k-points) to 8 s (884 irreducible k-points) on 4 vCPUs (Intel Xeon), summing to 22 s.", "Together these used 2.3 vCPU-hours."]}}